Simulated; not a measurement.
{"formula": "C16H20Br6N6O2Re", "space_group": "P-1", "property": "relaxed structure and formation energy", "method": {"name": "r²SCAN+rVV10", "program": "dft", "known_error": "On molecular and organic crystals with hydrogen in our tests, none with a Hubbard U, it put 14 formation energies 0.1 eV per atom below their measured enthalpies, and made volumes 5% too small, on average. Its competing phases and elements may have used any of our builds. Put on one zero, their energies agreed within 0.13 meV per atom in nine of ten, but about one magnetic run in fifty ended in another state."}, "notes": ["The values with spin–orbit coupling rest on a further run, with no atom moved and the spins started along c. All the others leave it out.", "The hull is built from a list of measured and predicted phases of these elements, in the same method. Most of those were relaxed by a learned potential and then loosely by DFT, which in a few left the potential's cell as it was.", "In our tests the cohesive energies of 22 transition metals missed by 0.4 eV per atom on average, and a compound carries its elements' errors in proportion.", "The formation energy leaves out zero-point energy, which matters with so much hydrogen, and in our tests those of compounds rich in N–H bonds lay 0.06 to 0.19 eV per atom below their measured enthalpies.", "The cohesive energy is relative to free atoms, and not to free molecules.", "An organic compound can lie far above the hull and still keep, since its bonds change only over high barriers.", "The groups are judged by their atoms' distances, and leave out bonds to metals.", "A label such as C1 counts that element's sites, in the structure's order.", "The formation energy is relative to hcp Re, graphite, O₂ molecules, N₂ molecules, H₂ molecules and solid Br₂.", "Our list of phases has no other structure of this formula, so none was compared.", "Without a U, the gap in r²SCAN+rVV10 of a compound with moments on an open d shell can be several times too narrow.", "With spin–orbit coupling a gap in r²SCAN+rVV10 is usually too narrow, so it needn't be nearer the real one than the gap without.", "The magnetic orders were compared without spin–orbit coupling, which is strong on Re, and can change which is lowest.", "r²SCAN+rVV10 can choose the wrong magnetic order, or give one to a crystal that really has none."], "caution": "Some of these results are doubtful; see the notes after them.", "structure": {"cell": {"a": 8.13, "b": 8.818, "c": 9.605, "alpha": 70.44, "beta": 70.93, "gamma": 82.78}, "sites": [["Re", "1a", 0, 0, 0], ["C", "2i", 0.1852, 0.2794, 0.2884], ["C", "2i", 0.2267, 0.6365, 0.4226], ["C", "2i", 0.2368, 0.5005, 0.5441], ["C", "2i", 0.2927, 0.7862, 0.4017], ["C", "2i", 0.3159, 0.5211, 0.6454], ["C", "2i", 0.3711, 0.8062, 0.5016], ["C", "2i", 0.3803, 0.6697, 0.6253], ["C", "2i", 0.4888, 0.2364, 0.2098], ["O", "2i", 0.3311, 0.1782, 0.3155], ["N", "2i", 0.3485, 0.4205, 0.7768], ["N", "2i", 0.4237, 0.4925, 0.8382], ["N", "2i", 0.4431, 0.6426, 0.7478], ["H", "2i", 0.0708, 0.2218, 0.3802], ["H", "2i", 0.1653, 0.6313, 0.3396], ["H", "2i", 0.1732, 0.2885, 0.1757], ["H", "2i", 0.1865, 0.3848, 0.5624], ["H", "2i", 0.1978, 0.3997, 0.2926], ["H", "2i", 0.2792, 0.8887, 0.3049], ["H", "2i", 0.3199, 0.3001, 0.8344], ["H", "2i", 0.4183, 0.9216, 0.4859], ["H", "2i", 0.4159, 0.8626, 0.787], ["H", "2i", 0.4837, 0.2963, 0.0916], ["Br", "2i", 0.0775, 0.7044, 0.0429], ["Br", "2i", 0.1151, 0.0534, 0.7112], ["Br", "2i", 0.297, 0.0508, 0.0006]], "relaxed_in": "r²SCAN+rVV10", "before_relaxation": {"source": "a measured one from the Crystallography Open Database", "space_group": "P-1", "cell": {"a": 8.191, "b": 8.845, "c": 9.756, "alpha": 69.85, "beta": 71.27, "gamma": 82.04}, "sites": [["Re", "1a", 0, 0, 0], ["C", "2i", 0.1905, 0.276, 0.2898], ["C", "2i", 0.2288, 0.6332, 0.4271], ["C", "2i", 0.2377, 0.4985, 0.5471], ["C", "2i", 0.2929, 0.7833, 0.4058], ["C", "2i", 0.3144, 0.5186, 0.6499], ["C", "2i", 0.3687, 0.8033, 0.505], ["C", "2i", 0.3763, 0.6658, 0.6291], ["C", "2i", 0.4934, 0.2393, 0.2085], ["O", "2i", 0.3403, 0.1796, 0.3159], ["N", "2i", 0.3454, 0.4176, 0.7808], ["N", "2i", 0.4197, 0.4889, 0.8421], ["N", "2i", 0.4379, 0.6392, 0.7514], ["H", "2i", 0.0895, 0.2282, 0.3691], ["H", "2i", 0.1786, 0.6264, 0.3565], ["H", "2i", 0.181, 0.2815, 0.1926], ["H", "2i", 0.1962, 0.4003, 0.5601], ["H", "2i", 0.2008, 0.3826, 0.2902], ["H", "2i", 0.2833, 0.871, 0.3219], ["H", "2i", 0.3191, 0.3178, 0.8193], ["H", "2i", 0.4119, 0.9012, 0.4907], ["H", "2i", 0.4225, 0.8486, 0.7976], ["H", "2i", 0.4745, 0.2888, 0.1091], ["Br", "2i", 0.0756, 0.7049, 0.0446], ["Br", "2i", 0.1143, 0.053, 0.7174], ["Br", "2i", 0.2938, 0.0449, 0.0038]]}}, "values": {"formation_energy_eV_per_atom": -0.153, "energy_above_hull_meV_per_atom": 308, "cohesive_energy_eV_per_atom": 4.49, "band_gap_eV": 1.93, "gap_is_direct": false, "least_direct_gap_eV": 2.1, "density_g_per_cm3": 2.69, "volume_Å3_per_atom": 12.02, "magnetic_order": "ferromagnetic", "kind_of_order_is_decided_in_this_method": false, "net_moment_μB_per_formula_unit": 3.0, "formation_energy_with_spin_orbit_eV_per_atom": -0.151, "band_gap_with_spin_orbit_eV": 1.7, "covalent_groups_of_non_metals_per_formula_unit": {"C8H10N3O": 2}, "dimensions_of_bonding": 0, "is_polar": false, "nearest_neighbours_Å": {"N–H": 1.04, "C–H": 1.08, "N–N": 1.31, "C–N": 1.36, "C–O": 1.38, "H–Br": 2.23, "Re–Br": 2.51}, "neighbours": {"Re": "6 Br (2 at 2.51, 2 at 2.52 and 2 at 2.53 Å) [ReBr₆ octahedron]", "C1": "3 H at 1.09 Å and 1 O at 1.43 Å", "C2, C3, C4 and C6": "1 H at 1.08 to 1.09 Å and 2 C at 1.38 to 1.41 Å (C–C–C 115 to 122°)", "C5 and C7": "1 N at 1.36 to 1.37 Å and 2 C at 1.39 to 1.40 Å", "C8": "2 H at 1.09 Å (111° apart), 1 O at 1.38 Å and 1 N at 1.48 Å (O–C–N 111°)", "O": "2 C at 1.38 and 1.43 Å (114° apart)", "N1": "1 H at 1.04 Å, 1 N at 1.31 Å and 1 C at 1.36 Å (N–N–C 113°)", "N2": "2 N at 1.31 Å (106° apart)", "N3": "1 N at 1.31 Å and 2 C at 1.37 and 1.48 Å", "H1, H2, H3, H4, H5, H6, H8, H9 and H10": "1 C at 1.08 to 1.09 Å", "H7": "1 N at 1.04 Å, facing 1 Br at 2.23 Å (N–H···Br 164°)", "Br1 and Br2": "1 Re at 2.52 to 2.53 Å", "Br3": "1 H at 2.23 Å (bonded to another atom) and 1 Re at 2.51 Å"}, "lowest_mixture_of_other_formulas": [{"formula": "NH4Br", "space_group": "P-43m", "share_of_atoms": 0.529, "formation_energy_eV_per_atom": -0.6, "structure_is_from": "the Materials Project"}, {"formula": "C", "share_of_atoms": 0.309}, {"formula": "(NH4)2ReBr6", "space_group": "Fm-3m", "share_of_atoms": 0.083, "formation_energy_eV_per_atom": -0.572, "structure_is_from": "the Materials Project"}, {"formula": "ReO2", "space_group": "Pbcn", "share_of_atoms": 0.044, "formation_energy_eV_per_atom": -1.69, "structure_is_from": "the Materials Project"}, {"formula": "N2", "space_group": "P4_2/mnm", "share_of_atoms": 0.02, "formation_energy_eV_per_atom": -0.047, "structure_is_from": "the Materials Project"}, {"formula": "CO2", "space_group": "Pa-3", "share_of_atoms": 0.015, "formation_energy_eV_per_atom": -1.384, "structure_is_from": "the Materials Project"}], "energy_above_that_mixture_meV_per_atom": 308}, "measured": ["Measured at 120 K: a = 8.191 Å, b = 8.845 Å, c = 9.756 Å, α = 69.85°, β = 71.27° and γ = 82.04° (Crystal Growth & Design, 2014; COD 4511998). The relaxed volume is 2.4% smaller. In the measured cell, the relaxed fractional coordinates put every atom but H within 0.08 Å of its measured place, and every H within 0.22 Å. A measured place of H is often rough, above all where it was found with X-rays, which hardly see H and put it too near the atom that it is bonded to."], "notes_on_the_results": {"notes": ["DFT reaches this structure both by itself and after a learned potential has taken the relaxation's first steps. No distortion of lower symmetry was looked for, except any that an order of spins or orbitals brings, so the crystal may be unstable against one.", "Another state ties with parallel spins, which are shown by convention.", "The strongest bonds, judged by their lengths, form separate C₈H₁₀ON₃ and ReBr₆ groups, and the shortest contact between those is H–H at 2.17 Å. That joins two of one kind of part, and not parts of different kinds. Between atoms other than H it is C–O at 3.20 Å.", "The magnetic order is undecided, since the lowest states are too close to rank with confidence. The spins lie 8.1 Å or more apart and hardly couple, so they would be paramagnetic at all but the lowest temperatures.", "The band gap runs from the top of the valence bands at the zone-boundary point k = (0, 0, 0.5) in the majority spin to the bottom of the conduction bands at the zone-boundary point k = (0.5, 0, 0) in the other. The least direct gap within one spin lies at Γ. Here k is in the reciprocal axes of the conventional cell."]}, "run_times": {"relaxation_and_ground_state": ["The learned potential PET-MAD, first guess at the structure, which DFT may not use (51 atoms): 47 s on 4 vCPUs (AMD EPYC).", "r²SCAN+rVV10 single point, 19 runs: from 6 s (51 atoms, 18 k-points, light settings) to 60 s (51 atoms, 72 k-points, spin-polarised) on 16 vCPUs, summing to 5.6 min.", "r²SCAN+rVV10 relaxation, 8 runs (spin-polarised): from 40 s (51 atoms, 18 k-points, 15 steps) to 4.1 min (51 atoms, 36 k-points, 11 steps) on 16 vCPUs, summing to 12 min.", "r²SCAN+rVV10 single point with band energies, 3 runs (51 atoms, spin-polarised): from 15 s (12 k-points, bands at 15 k-points) to 56 s (72 k-points, bands at 78 k-points) on 16 vCPUs (AMD EPYC), summing to 1.9 min.", "r²SCAN+rVV10+SOC single point with band energies, 2 runs (51 atoms, 12 k-points): 37 s (bands at 15 k-points) and 48 s (with a search for the band edges over many further k-points) on 16 vCPUs.", "Together these used 5.7 vCPU-hours."]}}